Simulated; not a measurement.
{"material": "amorphous Y₀.₇Al₀.₃O₁.₀₉N₀.₂₇ on monolayer WS₂", "family": "amorphous insulators on monolayer channels", "design": {"channel": "WS2", "host": "Y", "guest": "Al", "share": 0.3, "nitrogen": 0.2}, "what": "one periodic stack of amorphous Y₀.₇Al₀.₃O₁.₀₉N₀.₂₇ and monolayer WS₂, with two interfaces", "formula": "Al15W12Y35H8N14O58S24", "method": "A stack is periodic, with one perfect trigonal prismatic sheet of 12 formula units between the two faces of a film of the insulator. The film was melted and quenched alone by the learned potential PET-MAD, with every mass set to 25 u, and four hydrogens on each face, which extra anions balance (two H₂O in an oxide). Restraints kept it within 21 Å, the anions apart, and each hydrogen on an anion near its face. That potential, with D3's dispersion, laid the sheet on the film and set the stack's height. Then r²SCAN+rVV10 relaxed its atoms for up to about eight steps at Γ, and r²SCAN at one other k-point lined up the sheet and the film's middle by the potentials at their atoms. The insulator's edges are medians over 6 cells of the glass alone, which PET-MAD quenched and r²SCAN relaxed. They are from PBE0 with 1/ε∞ of exact exchange, in one snapshot of PET-MAD's zero-point and 300 K vibrations. The sheet is cut from the 2H crystal, as r²SCAN+rVV10 relaxes that. Its edges are the free sheet's in HSE06, each moved as spin–orbit coupling moves r²SCAN's. The code is our DFT code, but for the crystal, the spin–orbit shifts and the glass's ε∞, which are VASP's.", "check_against_measurements": {"summary": "This method failed its check, against 20 barriers for holes by photoemission on MoS₂ and WS₂ of one or more layers. A change of insulator was 1.31 eV off (root mean square), where 0.5 was allowed and predicting no change gives 1.28. The values were 1.0 eV off, and the worst, one each of TiO₂ and ZnO, 2.5 eV. Three changes of channel on silica were 0.95 eV off, against 0.57. Six conduction edges by internal photoemission were from 0.4 eV too low to 1.4 eV too high. These figures are from before hydrogen was tethered to the anions in the melt. The channel's gap, which the barrier for electrons subtracts, is unchecked, as are the density, the permittivity and the bonds.", "properties": {}}, "caveats": ["The barriers rest on the dipoles of the film's faces, which the potential and the assumed amount of hydrogen set, and the standard errors leave that out. The potential feels no long-range field, and nothing keeps a film unpolarised. So a stack's barriers are for the film's middle, between faces whose own can differ by 2 eV. An insulator that is grown on a sheet may meet it quite differently, and its screening of the sheet's gap isn't included.", "A stack has a gap if r²SCAN gives it over 0.3 eV at its one k-point. The others are averaged in, and the mean is unsound if they are the majority.", "By our own rule, a cell is partly crystallised if its cations' strongest Bragg peak is over half a perfect crystal's. Glassy ones have 0.15 to 0.4 of it, and some lie between.", "The hybrid's gaps of these glasses can miss those of real films by about 2 eV either way. Silica's is 9.9 eV against a measured 8.9 (Afanas'ev and Stesmans, 2000).", "The quick quench leaves defects in some films, such as molecules of water, or silicon with under four anions."], "against_photoemission": "This very pair wasn't compared. In the check's Y₂O₃ on monolayer WS₂, the barrier for holes is 1.40 eV below one group's measured value. Nitrogen moves the valence edge, and this design may miss by another amount.", "this_stack": {"electron_barrier_ev": 2.731, "hole_barrier_ev": -0.367, "r2scan_gap_at_one_k_point_ev": 0.501}, "mean_of_all_stacks": {"electron_barrier_ev": 2.818, "hole_barrier_ev": -0.444, "percent_with_a_gap": 75.0}, "partly_crystallised": false, "strongest_bragg_peak_of_the_cations": 0.28, "closest_pair_across_without_hydrogen": {"atoms": "S–O", "angstrom": 2.94}, "hydrogens_on_no_anion": 0, "oxygens_with_two_or_more_hydrogens": 0, "quench_ps": 13.8, "structure_from_learned_potential": {"lattice_angstrom": [[10.97, 0.0, 0.0], [-5.485, 9.5, 0.0], [0.0, 0.0, 25.099]], "sites_fractional": [["W", 0.1736, 0.6761, 0.0526], ["S", 0.8388, 0.3425, 0.9917], ["S", 0.84, 0.3447, 0.1169], ["W", 0.3387, 0.0105, 0.0536], ["S", 0.005, 0.6766, 0.9911], ["S", 0.0081, 0.6764, 0.1144], ["W", 0.1742, 0.1767, 0.055], ["S", 0.8417, 0.8477, 0.9936], ["S", 0.841, 0.8444, 0.1173], ["W", 0.3396, 0.51, 0.0542], ["S", 0.0067, 0.1767, 0.9942], ["S", 0.0079, 0.1791, 0.1173], ["W", 0.5074, 0.8445, 0.0543], ["S", 0.1734, 0.5091, 0.991], ["S", 0.173, 0.5101, 0.1152], ["W", 0.5058, 0.3434, 0.0559], ["S", 0.1722, 0.0107, 0.9916], ["S", 0.1726, 0.0089, 0.1169], ["W", 0.6737, 0.6784, 0.0553], ["S", 0.3413, 0.3437, 0.9924], ["S", 0.3393, 0.3445, 0.1171], ["W", 0.8398, 0.011, 0.056], ["S", 0.5075, 0.6773, 0.9926], ["S", 0.505, 0.6776, 0.1169], ["W", 0.6737, 0.1772, 0.055], ["S", 0.341, 0.8443, 0.9909], ["S", 0.3392, 0.8447, 0.1147], ["W", 0.839, 0.5091, 0.0542], ["S", 0.5075, 0.1786, 0.9926], ["S", 0.5046, 0.1748, 0.1169], ["W", 0.0072, 0.8445, 0.0541], ["S", 0.6708, 0.5086, 0.9937], ["S", 0.674, 0.5121, 0.1174], ["W", 0.006, 0.3443, 0.0543], ["S", 0.6747, 0.0109, 0.9924], ["S", 0.6722, 0.0105, 0.1181], ["O", 0.8429, 0.743, 0.3284], ["Y", 0.1397, 0.0939, 0.4334], ["Y", 0.3841, 0.7792, 0.6925], ["Y", 0.6691, 0.7729, 0.3688], ["Y", 0.7614, 0.2854, 0.4926], ["Al", 0.1089, 0.2348, 0.82], ["Al", 0.0114, 0.1211, 0.7266], ["Y", 0.0922, 0.452, 0.6882], ["O", 0.386, 0.1484, 0.5667], ["Al", 0.7302, 0.4192, 0.6064], ["O", 0.4615, 0.5059, 0.2288], ["O", 0.9022, 0.9604, 0.432], ["Y", 0.5142, 0.5066, 0.8535], ["O", 0.4029, 0.9226, 0.606], ["N", 0.3764, 0.2232, 0.4554], ["O", 0.0964, 0.7192, 0.5589], ["Y", 0.2396, 0.455, 0.368], ["O", 0.0315, 0.284, 0.7662], ["O", 0.8631, 0.9676, 0.7003], ["N", 0.0152, 0.4321, 0.5151], ["N", 0.062, 0.261, 0.4117], ["O", 0.6632, 0.2222, 0.604], ["Y", 0.9907, 0.6461, 0.8077], ["O", 0.1166, 0.626, 0.7378], ["O", 0.2957, 0.4775, 0.466], ["Y", 0.3128, 0.7885, 0.3448], ["N", 0.527, 0.0641, 0.5037], ["O", 0.1479, 0.6101, 0.391], ["Y", 0.7153, 0.7587, 0.7421], ["Y", 0.7875, 0.9573, 0.5033], ["N", 0.9143, 0.4871, 0.635], ["Y", 0.7445, 0.6143, 0.49], ["O", 0.336, 0.326, 0.3419], ["Y", 0.2597, 0.567, 0.8055], ["O", 0.5721, 0.5277, 0.7689], ["Y", 0.3688, 0.3411, 0.5265], ["Y", 0.7277, 0.9966, 0.266], ["O", 0.1282, 0.2177, 0.5169], ["O", 0.2658, 0.9026, 0.7007], ["O", 0.8787, 0.6895, 0.7302], ["O", 0.2623, 0.0836, 0.2551], ["O", 0.778, 0.1172, 0.4519], ["Al", 0.2951, 0.1568, 0.3201], ["O", 0.1761, 0.1647, 0.6966], ["O", 0.6922, 0.1805, 0.2832], ["O", 0.0278, 0.8157, 0.856], ["Y", 0.9199, 0.9206, 0.8605], ["N", 0.3393, 0.7432, 0.5069], ["Y", 0.5555, 0.8702, 0.849], ["Al", 0.8876, 0.1036, 0.4015], ["O", 0.6216, 0.344, 0.226], ["O", 0.8754, 0.8092, 0.5352], ["O", 0.1073, 0.7418, 0.3035], ["Y", 0.2956, 0.0803, 0.6559], ["N", 0.6257, 0.1071, 0.8405], ["Al", 0.3667, 0.0837, 0.4964], ["N", 0.6356, 0.4913, 0.644], ["N", 0.2191, 0.6164, 0.6213], ["O", 0.056, 0.4981, 0.8399], ["O", 0.2983, 0.3362, 0.6093], ["O", 0.4659, 0.2308, 0.7229], ["O", 0.1474, 0.0248, 0.3533], ["O", 0.9002, 0.721, 0.2223], ["O", 0.4657, 0.9023, 0.2685], ["Y", 0.7599, 0.1241, 0.6575], ["Y", 0.3549, 0.3522, 0.7384], ["Y", 0.4144, 0.6714, 0.2522], ["N", 0.0701, 0.9378, 0.6168], ["N", 0.7533, 0.0093, 0.3503], ["Y", 0.6254, 0.1164, 0.3724], ["O", 0.9886, 0.2324, 0.6667], ["Al", 0.289, 0.7633, 0.5737], ["Y", 0.4723, 0.5476, 0.6287], ["N", 0.8238, 0.0254, 0.5868], ["Al", 0.4776, 0.8972, 0.471], ["O", 0.0392, 0.0647, 0.7926], ["O", 0.7151, 0.4364, 0.5356], ["O", 0.4573, 0.1575, 0.3322], ["Y", 0.6861, 0.5887, 0.2544], ["O", 0.58, 0.8038, 0.4645], ["O", 0.5701, 0.9825, 0.6977], ["Al", 0.0421, 0.5293, 0.5809], ["O", 0.1802, 0.9488, 0.4955], ["Al", 0.4297, 0.6426, 0.4928], ["N", 0.7336, 0.6857, 0.8886], ["Al", 0.742, 0.3575, 0.2741], ["O", 0.4351, 0.644, 0.864], ["Al", 0.0595, 0.8642, 0.55], ["Al", 0.5106, 0.0857, 0.5745], ["O", 0.6196, 0.578, 0.4192], ["Y", 0.8154, 0.8453, 0.6241], ["Y", 0.5288, 0.3614, 0.3895], ["Al", 0.1047, 0.3457, 0.4794], ["O", 0.318, 0.5296, 0.7159], ["O", 0.9827, 0.1795, 0.8733], ["O", 0.2086, 0.5437, 0.2926], ["Y", 0.1119, 0.6455, 0.4705], ["O", 0.9433, 0.0334, 0.2451], ["O", 0.9219, 0.6411, 0.4437], ["O", 0.7878, 0.4559, 0.8084], ["O", 0.7303, 0.8746, 0.8127], ["O", 0.705, 0.3199, 0.4144], ["O", 0.5969, 0.749, 0.6681], ["O", 0.4123, 0.8112, 0.7834], ["O", 0.4395, 0.9284, 0.4061], ["Y", 0.4732, 0.1117, 0.2446], ["O", 0.5144, 0.5822, 0.5382], ["O", 0.7442, 0.2512, 0.7339], ["Y", 0.0495, 0.731, 0.6738], ["O", 0.9216, 0.4699, 0.2772], ["Al", 0.0931, 0.5951, 0.266], ["Y", 0.9097, 0.5984, 0.3586], ["Y", 0.0738, 0.1607, 0.6043], ["O", 0.699, 0.4561, 0.3212], ["O", 0.642, 0.7654, 0.2693], ["Y", 0.5159, 0.0769, 0.758], ["Y", 0.8498, 0.2967, 0.814], ["O", 0.206, 0.6681, 0.2107], ["N", 0.2929, 0.3639, 0.8209], ["O", 0.4379, 0.6765, 0.3484], ["Y", 0.0318, 0.8995, 0.2813], ["Y", 0.6995, 0.4355, 0.7261], ["H", 0.2066, 0.7365, 0.1868], ["H", 0.4065, 0.4077, 0.2205], ["H", 0.9304, 0.7108, 0.1875], ["H", 0.0027, 0.0966, 0.2177], ["H", 0.6893, 0.7027, 0.9214], ["H", 0.0069, 0.2256, 0.9075], ["H", 0.5934, 0.1477, 0.8707], ["H", 0.7985, 0.6536, 0.9044]]}, "structure_after_r2scan": {"lattice_angstrom": [[10.97, 0.0, 0.0], [-5.485, 9.5, 0.0], [0.0, 0.0, 25.099]], "sites_fractional": [["W", 0.2222, 0.6909, 0.0522], ["S", 0.8892, 0.3586, 0.9904], ["S", 0.8893, 0.3582, 0.116], ["W", 0.3889, 0.025, 0.0515], ["S", 0.0547, 0.6906, 0.9897], ["S", 0.0564, 0.693, 0.1145], ["W", 0.224, 0.1919, 0.0527], ["S", 0.8897, 0.8604, 0.9902], ["S", 0.8908, 0.8603, 0.1152], ["W", 0.3886, 0.5247, 0.0531], ["S", 0.0575, 0.1929, 0.9915], ["S", 0.0574, 0.1925, 0.1156], ["W", 0.5563, 0.8597, 0.053], ["S", 0.2224, 0.5241, 0.9897], ["S", 0.2226, 0.5252, 0.1152], ["W", 0.5563, 0.3581, 0.0538], ["S", 0.2222, 0.0255, 0.9892], ["S", 0.223, 0.0244, 0.1149], ["W", 0.7234, 0.6927, 0.0534], ["S", 0.3914, 0.3596, 0.9902], ["S", 0.3888, 0.3578, 0.1155], ["W", 0.8896, 0.0259, 0.0532], ["S", 0.5551, 0.6924, 0.9917], ["S", 0.5556, 0.6928, 0.1158], ["W", 0.7227, 0.1919, 0.0531], ["S", 0.3897, 0.8579, 0.9893], ["S", 0.3886, 0.8594, 0.1143], ["W", 0.8891, 0.5248, 0.0534], ["S", 0.5572, 0.1932, 0.9901], ["S", 0.5539, 0.1888, 0.1154], ["W", 0.0561, 0.859, 0.052], ["S", 0.7225, 0.524, 0.9918], ["S", 0.7223, 0.5254, 0.1162], ["W", 0.0563, 0.3594, 0.0531], ["S", 0.7229, 0.0256, 0.9903], ["S", 0.7229, 0.0256, 0.1161], ["O", 0.8345, 0.7436, 0.3287], ["Y", 0.124, 0.0885, 0.434], ["Y", 0.3692, 0.7679, 0.6932], ["Y", 0.6625, 0.7788, 0.3708], ["Y", 0.7465, 0.282, 0.4955], ["Al", 0.0885, 0.2243, 0.8203], ["Al", 0.9931, 0.1133, 0.7258], ["Y", 0.0729, 0.4452, 0.6889], ["O", 0.372, 0.1536, 0.5654], ["Al", 0.7194, 0.4199, 0.608], ["O", 0.4619, 0.5149, 0.2271], ["O", 0.8859, 0.9569, 0.4302], ["Y", 0.4964, 0.4989, 0.8518], ["O", 0.3767, 0.9284, 0.6066], ["N", 0.3637, 0.2234, 0.4535], ["O", 0.0799, 0.7142, 0.5574], ["Y", 0.2258, 0.4506, 0.3689], ["O", 0.0103, 0.2716, 0.7668], ["O", 0.8449, 0.958, 0.7006], ["N", 0.0023, 0.4279, 0.5168], ["N", 0.0506, 0.2596, 0.4118], ["O", 0.6466, 0.2217, 0.6049], ["Y", 0.9666, 0.6287, 0.8113], ["O", 0.0941, 0.6132, 0.7419], ["O", 0.2797, 0.4787, 0.4665], ["Y", 0.2977, 0.7881, 0.3457], ["N", 0.5129, 0.064, 0.5044], ["O", 0.1299, 0.6099, 0.3902], ["Y", 0.6959, 0.7453, 0.7404], ["Y", 0.7753, 0.9566, 0.5038], ["N", 0.9007, 0.4824, 0.6368], ["Y", 0.7301, 0.6115, 0.4908], ["O", 0.3255, 0.3247, 0.3405], ["Y", 0.238, 0.5568, 0.807], ["O", 0.5502, 0.5175, 0.7684], ["Y", 0.3507, 0.338, 0.5264], ["Y", 0.7193, 0.9986, 0.2671], ["O", 0.1115, 0.2114, 0.5163], ["O", 0.2508, 0.8973, 0.705], ["O", 0.8614, 0.6791, 0.7361], ["O", 0.2502, 0.0791, 0.2558], ["O", 0.7662, 0.1178, 0.4521], ["Al", 0.283, 0.1535, 0.321], ["O", 0.1579, 0.1582, 0.6949], ["O", 0.6873, 0.1843, 0.2806], ["O", 0.0142, 0.8044, 0.8595], ["Y", 0.9067, 0.9107, 0.8564], ["N", 0.3283, 0.7442, 0.5093], ["Y", 0.5388, 0.8594, 0.8463], ["Al", 0.8759, 0.1044, 0.4019], ["O", 0.6049, 0.3442, 0.2256], ["O", 0.8601, 0.8072, 0.5347], ["O", 0.0887, 0.7288, 0.2995], ["Y", 0.2777, 0.0679, 0.6561], ["N", 0.6005, 0.0924, 0.8409], ["Al", 0.3533, 0.0846, 0.496], ["N", 0.6294, 0.4966, 0.6459], ["N", 0.203, 0.6198, 0.6236], ["O", 0.0329, 0.4809, 0.8426], ["O", 0.2802, 0.3383, 0.6084], ["O", 0.4458, 0.2229, 0.7225], ["O", 0.1371, 0.0173, 0.3536], ["O", 0.8861, 0.7208, 0.217], ["O", 0.4566, 0.9038, 0.2694], ["Y", 0.7406, 0.1204, 0.6585], ["Y", 0.3325, 0.3422, 0.7385], ["Y", 0.4072, 0.6697, 0.2579], ["N", 0.0525, 0.9294, 0.6179], ["N", 0.7424, 0.0135, 0.3505], ["Y", 0.6162, 0.1193, 0.3736], ["O", 0.9697, 0.2247, 0.6678], ["Al", 0.2713, 0.765, 0.5753], ["Y", 0.4604, 0.5422, 0.6286], ["N", 0.8074, 0.023, 0.5868], ["Al", 0.4641, 0.8969, 0.4717], ["O", 0.0261, 0.0562, 0.7913], ["O", 0.7074, 0.4388, 0.5372], ["O", 0.4481, 0.1586, 0.3324], ["Y", 0.6827, 0.5928, 0.2586], ["O", 0.5663, 0.8019, 0.4645], ["O", 0.5494, 0.9765, 0.6973], ["Al", 0.0283, 0.528, 0.5826], ["O", 0.1663, 0.9499, 0.4964], ["Al", 0.4163, 0.6423, 0.4943], ["N", 0.7175, 0.67, 0.8877], ["Al", 0.7432, 0.3608, 0.266], ["O", 0.4176, 0.6365, 0.8663], ["Al", 0.0436, 0.8594, 0.5504], ["Al", 0.4934, 0.0884, 0.5749], ["O", 0.617, 0.5786, 0.4158], ["Y", 0.7985, 0.8424, 0.6236], ["Y", 0.5193, 0.3602, 0.3891], ["Al", 0.0892, 0.3414, 0.4802], ["O", 0.2975, 0.5212, 0.7175], ["O", 0.9597, 0.1583, 0.8737], ["O", 0.1901, 0.5302, 0.292], ["Y", 0.1012, 0.6392, 0.4724], ["O", 0.932, 0.0278, 0.2442], ["O", 0.9145, 0.6452, 0.4469], ["O", 0.762, 0.4398, 0.8113], ["O", 0.7133, 0.8601, 0.8114], ["O", 0.6917, 0.3208, 0.4169], ["O", 0.5758, 0.7436, 0.6681], ["O", 0.3935, 0.7975, 0.783], ["O", 0.4278, 0.9278, 0.4062], ["Y", 0.4655, 0.1146, 0.247], ["O", 0.5015, 0.5786, 0.5376], ["O", 0.7232, 0.2423, 0.7343], ["Y", 0.0326, 0.7243, 0.6794], ["O", 0.9149, 0.4696, 0.2461], ["Al", 0.086, 0.5884, 0.2607], ["Y", 0.9036, 0.6041, 0.3637], ["Y", 0.0594, 0.1581, 0.6056], ["O", 0.7142, 0.4555, 0.3185], ["O", 0.6362, 0.7682, 0.2733], ["Y", 0.4859, 0.0619, 0.7576], ["Y", 0.8241, 0.2808, 0.8132], ["O", 0.2188, 0.6794, 0.2106], ["N", 0.2727, 0.3538, 0.8224], ["O", 0.4229, 0.6768, 0.349], ["Y", 0.0215, 0.8949, 0.2805], ["Y", 0.678, 0.4239, 0.7276], ["H", 0.2412, 0.7732, 0.2014], ["H", 0.4132, 0.4148, 0.2212], ["H", 0.9148, 0.6522, 0.209], ["H", 0.0076, 0.1133, 0.2294], ["H", 0.6851, 0.6958, 0.9218], ["H", 0.983, 0.2138, 0.9057], ["H", 0.5667, 0.1392, 0.8679], ["H", 0.7903, 0.6444, 0.8999]]}, "definitions": "The barrier for holes is the channel's valence edge less the insulator's, and that for electrons is the insulator's conduction edge less the channel's. By our own rule, the glass's valence edge passes over one filled level for every 20 anions, which in oxides usually puts it 0.2 to 0.7 eV under the highest, and with nitrogen can put it further. Its conduction edge passes over up to as many empty levels that are spread over fewer than ten atoms.", "run_times": ["r²SCAN and HSE06 on the channel in our DFT code, 2 runs (3 to 12 atoms): 22 to 28 s each on 16 vCPUs (AMD EPYC, Intel Xeon).", "melt, quench and vibrations of the glass with PET-MAD, 6 runs (104 atoms): 1,314 to 2,002 s each on 4 vCPUs (AMD EPYC, Intel Xeon).", "r²SCAN relaxation of the glass in our DFT code, 6 runs (104 atoms): 103 to 409 s each on 16 vCPUs (AMD EPYC, Intel Xeon).", "levels of the glass in our DFT code, once with HSE06 and twice with dielectric-dependent PBE0, 6 runs (104 atoms): 169 to 601 s each on 16 vCPUs (AMD EPYC, Intel Xeon).", "melt and quench of the film with PET-MAD, 16 runs (130 atoms): 887 to 4,078 s each on 4 vCPUs (AMD EPYC, Intel Xeon).", "relaxation of the sheet on the film with PET-MAD and D3, 16 runs (166 atoms): 434 to 767 s each on 4 vCPUs (AMD EPYC).", "r²SCAN+rVV10 relaxation of the stack in our DFT code, 16 runs (166 atoms): 81 to 273 s each on 16 vCPUs (AMD EPYC, Intel Xeon)."]}